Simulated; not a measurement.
{"material": "Ni(001) on YPO₄(100) (zircon structure)", "family": "metal films on oxides and halides", "design": {"metal": "Ni(001)", "substrate": "YPO4(100)"}, "interface": "Ni(001) on YPO₄(100) (zircon structure)", "metal_structure": "fcc", "model": "A clean film on a clean face, at 0 K. It is strained to a common cell with at least six of its atoms to a layer, and never to a smaller one or a multiple of that, even where the two lattices match, so it usually meets the face at many different sites. The work of adhesion is the work to part them, or twice the metal's surface energy if that is less. The contact angle follows from it by the Young–Dupré equation.", "method": "r²SCAN+rVV10 with PAW at 450 eV, in the DFT code. The learned potential PET-MAD searched for the face's reconstruction and the film's placing, and DFT relaxed the lowest that it found, with the ceramic's lower half held and the film's outer layers rigid. There is no dipole correction. Each material's crystal and surface energy, and an insulator's band edges, were calculated once beforehand, and aren't among this design's timed runs.", "check_against_measurements": {"summary": "The work of adhesion was compared with published wetting, mostly read at second hand (Harding 1970, Ogino 1973, Li 1992, Gladkikh 2015, and others). Nearly all is of liquid drops, whose works were divided by 0.78, the median ratio of the liquids' measured tensions to the calculated surface energies. On 46 pairs, changes were 0.73 J/m² off, against 0.84 for predicting none, but changes of substrate alone were no better than predicting none, and Fe, Co and Ni on silica came out about 1 J/m² too low. So the least change is supported only for a change of metal. A single contact angle, fitted to all pairs, does better, at 0.60. Pairs that reacted in the laboratory were left out, though some are allowed here, such as Ti on MgO. The angle was not scored, and the height and the barrier are unchecked. Three pairs that were found later, on Y₂O₃ and BaTiO₃, were missed by 0.4 to 0.6 J/m², and leave those figures nearly as they are. Only 16 of the listed crystals were compared, so the rest are unchecked, as are films of Sb, Bi and compounds.", "properties": {"work of adhesion": {"bar": "missed, with an error in a change of 0.73 J/m² where at most 0.45 was allowed, and 73% of signs right where 80% were needed", "least_change_taken_as_resolved": "0.8 J/m²"}}, "failed": {"a work of adhesion's change between two substrates": "an error in a change of 0.68 J/m², against a bar of 0.45 and 0.60 for predicting no change"}}, "known_limit": "The work to part is the strained film's, while the metal's surface energy is the unstrained one. The contact angle, the cap on the work of adhesion and any interface energy therefore mix the two, and may be biased where the strain changes the film's area by over 5%, as it does in this cell. The size of that bias wasn't calculated.", "warnings": ["The pair was screened for reactions by a potential with no spin, which can miss this metal's."], "caution": "Some of these results are doubtful; see the notes after them.", "work_of_adhesion_J_per_m2": 0.9, "work_to_part_J_per_m2": 0.9, "work_to_part_before_sides_relax_J_per_m2": 1.12, "work_to_part_by_PET_MAD_J_per_m2": 0.71, "given_back_as_sides_relax_J_per_m2": {"film": 0.05, "ceramic": 0.18}, "contact_angle_degrees": 134, "metal_surface_energy_J_per_m2": 2.91, "ceramic_surface_energy_mean_of_both_faces_J_per_m2": 0.93, "first_layer_above_highest_ceramic_atom_angstrom": 1.94, "first_layer_to_nearest_ceramic_atom": {"Ni–O": {"least_angstrom": 1.97, "mean_angstrom": 2.78, "film_atoms": 15, "film_atoms_near_the_least": 4, "near_means_within_angstrom": 0.35}, "Ni–P": {"least_angstrom": 3.1, "mean_angstrom": 3.71, "film_atoms": 15, "film_atoms_near_the_least": 5, "near_means_within_angstrom": 0.35}, "Ni–Y": {"least_angstrom": 3.16, "mean_angstrom": 3.65, "film_atoms": 15, "film_atoms_near_the_least": 5, "near_means_within_angstrom": 0.35}}, "in_the_top_angstrom_of_a_cell_of_the_bare_face": "2 O", "area_angstrom2": 82.8, "film_principal_strains": [-0.0178, -0.0649], "angle_as_laid_between_film_shortest_in_plane_bond_and_face_shortest_repeat_degrees": 0.0, "k_mesh": [4, 2, 1], "electron_barrier_with_HSE06_edges_eV": 3.7, "ceramic_HSE06_gap_on_its_mesh_eV": 7.91, "barrier_range_over_the_middle_atoms_eV": 0.18, "barrier_definition": "The bulk's HSE06 conduction edge, lined up on the electrostatic potential at the slab's middle atoms, less the slab's r²SCAN+rVV10 Fermi level. The range is the span of those atoms' line-ups. That span is between single sites of a thin, relaxed slab, and isn't the mean's error. In 173 test designs the innermost atoms alone moved the mean by at most about 0.25 eV.", "bulk_HSE06_and_r2SCAN_edges_seconds_on_16_CPUs": 46, "crystals": ["YPO₄ is indexed in I41/amd, with a = 6.876 Å, c = 6.019 Å, as DFT relaxed it. It started from the Crystallography Open Database's entry 1530427, which PET-MAD relaxed first."], "structure_relaxed_by_PET_MAD": {"cell_angstrom": [[0.0, 6.876, 0.0], [-12.038, 0.0, 0.0], [0.0, 0.0, 27.625]], "elements": ["O", "O", "O", "O", "P", "P", "O", "O", "O", "O", "O", "O", "Y", "Y", "Y", "Y", "P", "P", "O", "O", "O", "O", "O", "O", "O", "O", "O", "O", "P", "P", "O", "O", "O", "O", "O", "O", "Y", "Y", "Y", "Y", "P", "P", "O", "O", "O", "O", "O", "O", "O", "O", "O", "O", "P", "P", "O", "O", "O", "O", "O", "O", "Y", "Y", "Y", "Y", "P", "P", "O", "O", "O", "O", "O", "O", "Ni", "Ni", "Ni", "Ni", "Ni", "Ni", "Ni", "Ni", "Ni", "Ni", "Ni", "Ni", "Ni", "Ni", "Ni", "Ni", "Ni", "Ni", "Ni", "Ni", "Ni", "Ni", "Ni", "Ni", "Ni", "Ni", "Ni", "Ni", "Ni", "Ni", "Ni", "Ni", "Ni", "Ni", "Ni", "Ni", "Ni", "Ni", "Ni", "Ni", "Ni", "Ni", "Ni", "Ni", "Ni", "Ni", "Ni", "Ni", "Ni", "Ni", "Ni", "Ni", "Ni", "Ni", "Ni", "Ni", "Ni", "Ni", "Ni", "Ni"], "positions_angstrom": [[-2.498, 3.437, 5.5], [-8.517, 3.437, 5.5], [-2.018, 6.876, 5.5], [-8.037, 6.876, 5.5], [-1.488, 3.439, 6.621], [-7.507, 3.439, 6.621], [-4.031, 1.187, 6.608], [-10.05, 1.187, 6.608], [-0.482, 2.251, 6.607], [-6.501, 2.251, 6.607], [-0.484, 4.627, 6.606], [-6.502, 4.627, 6.606], [-4.421, 3.438, 6.745], [-10.44, 3.438, 6.745], [-6.113, 0.0, 6.743], [-0.094, 0.0, 6.743], [-3.027, 6.876, 6.622], [-9.046, 6.876, 6.622], [-4.032, 5.688, 6.609], [-10.051, 5.688, 6.609], [-2.133, 0.0, 7.91], [-8.152, 0.0, 7.91], [-2.38, 3.438, 7.911], [-8.399, 3.438, 7.911], [-5.48, 6.876, 8.936], [-11.499, 6.876, 8.936], [-5.053, 3.439, 8.935], [-11.072, 3.439, 8.935], [-4.514, 0.0, 10.14], [-10.533, 0.0, 10.14], [-0.959, 4.644, 10.14], [-6.978, 4.644, 10.14], [-3.556, 5.671, 10.14], [-9.574, 5.671, 10.14], [-3.556, 1.206, 10.14], [-9.574, 1.206, 10.14], [-1.505, 0.0, 10.14], [-7.524, 0.0, 10.14], [-3.009, 3.438, 10.14], [-9.028, 3.438, 10.14], [-6.019, 3.438, 10.14], [0.0, 3.438, 10.14], [-0.959, 2.233, 10.14], [-6.978, 2.233, 10.14], [-5.065, 3.434, 11.363], [-11.077, 3.428, 11.356], [-5.472, 6.882, 11.36], [-11.484, 6.881, 11.368], [-2.448, 3.383, 12.37], [-8.448, 3.409, 12.355], [-2.056, 6.896, 12.417], [-8.097, 6.898, 12.401], [-1.443, 3.441, 13.528], [-7.487, 3.431, 13.551], [-4.002, 1.184, 13.624], [-10.014, 1.187, 13.67], [-0.501, 2.226, 13.596], [-6.532, 2.228, 13.599], [-0.483, 4.637, 13.47], [-6.523, 4.627, 13.573], [-4.475, 3.419, 13.61], [-10.492, 3.429, 13.587], [-6.05, 6.866, 13.6], [-0.03, 6.863, 13.646], [-3.053, 6.846, 13.586], [-9.045, 6.866, 13.614], [-4.023, 5.655, 13.521], [-10.011, 5.67, 13.597], [-2.137, -0.093, 14.82], [-8.048, -0.028, 14.786], [-2.368, 3.531, 14.752], [-8.482, 3.459, 14.722], [-10.071, 8.844, 16.812], [-7.613, 8.861, 16.835], [-5.23, 8.894, 16.761], [-2.845, 8.849, 16.833], [-12.434, 8.833, 16.795], [-10.086, 6.319, 16.789], [-7.655, 6.361, 16.659], [-5.23, 6.407, 16.759], [-2.803, 6.371, 16.668], [-12.409, 6.332, 16.796], [-8.818, 10.999, 16.508], [-6.398, 11.073, 16.539], [-4.088, 11.073, 16.585], [-1.689, 10.988, 16.507], [-11.293, 11.022, 16.558], [-11.241, 9.897, 18.611], [-8.841, 9.885, 18.613], [-6.423, 9.923, 18.6], [-4.017, 9.924, 18.615], [-1.6, 9.882, 18.608], [-11.249, 7.6, 18.535], [-8.839, 7.579, 18.516], [-6.433, 7.619, 18.514], [-4.03, 7.625, 18.51], [-1.62, 7.578, 18.522], [-11.236, 5.306, 18.616], [-8.824, 5.284, 18.548], [-6.438, 5.342, 18.568], [-3.997, 5.353, 18.586], [-1.615, 5.281, 18.552], [-10.038, 8.751, 20.392], [-7.63, 8.751, 20.392], [-5.223, 8.751, 20.392], [-2.815, 8.751, 20.392], [-12.445, 8.751, 20.392], [-10.038, 6.459, 20.392], [-7.63, 6.459, 20.392], [-5.223, 6.459, 20.392], [-2.815, 6.459, 20.392], [-12.445, 6.459, 20.392], [-10.038, 11.043, 20.392], [-7.63, 11.043, 20.392], [-5.223, 11.043, 20.392], [-2.815, 11.043, 20.392], [-12.445, 11.043, 20.392], [-11.242, 9.897, 22.125], [-8.834, 9.897, 22.125], [-6.426, 9.897, 22.125], [-4.019, 9.897, 22.125], [-1.611, 9.897, 22.125], [-11.242, 7.605, 22.125], [-8.834, 7.605, 22.125], [-6.426, 7.605, 22.125], [-4.019, 7.605, 22.125], [-1.611, 7.605, 22.125], [-11.242, 5.313, 22.125], [-8.834, 5.313, 22.125], [-6.426, 5.313, 22.125], [-4.019, 5.313, 22.125], [-1.611, 5.313, 22.125]]}, "structure_relaxed_by_DFT": {"cell_angstrom": [[0.0, 6.876, 0.0], [-12.038, 0.0, 0.0], [0.0, 0.0, 27.625]], "elements": ["O", "O", "O", "O", "P", "P", "O", "O", "O", "O", "O", "O", "Y", "Y", "Y", "Y", "P", "P", "O", "O", "O", "O", "O", "O", "O", "O", "O", "O", "P", "P", "O", "O", "O", "O", "O", "O", "Y", "Y", "Y", "Y", "P", "P", "O", "O", "O", "O", "O", "O", "O", "O", "O", "O", "P", "P", "O", "O", "O", "O", "O", "O", "Y", "Y", "Y", "Y", "P", "P", "O", "O", "O", "O", "O", "O", "Ni", "Ni", "Ni", "Ni", "Ni", "Ni", "Ni", "Ni", "Ni", "Ni", "Ni", "Ni", "Ni", "Ni", "Ni", "Ni", "Ni", "Ni", "Ni", "Ni", "Ni", "Ni", "Ni", "Ni", "Ni", "Ni", "Ni", "Ni", "Ni", "Ni", "Ni", "Ni", "Ni", "Ni", "Ni", "Ni", "Ni", "Ni", "Ni", "Ni", "Ni", "Ni", "Ni", "Ni", "Ni", "Ni", "Ni", "Ni", "Ni", "Ni", "Ni", "Ni", "Ni", "Ni", "Ni", "Ni", "Ni", "Ni", "Ni", "Ni"], "positions_angstrom": [[-2.498, 3.437, 5.5], [-8.517, 3.437, 5.5], [-2.018, 6.876, 5.5], [-8.037, 6.876, 5.5], [-1.488, 3.439, 6.621], [-7.507, 3.439, 6.621], [-4.031, 1.187, 6.608], [-10.05, 1.187, 6.608], [-0.482, 2.251, 6.607], [-6.501, 2.251, 6.607], [-0.484, 4.627, 6.606], [-6.502, 4.627, 6.606], [-4.421, 3.438, 6.745], [-10.44, 3.438, 6.745], [-6.113, 0.0, 6.743], [-0.094, 0.0, 6.743], [-3.027, 6.876, 6.622], [-9.046, 6.876, 6.622], [-4.032, 5.688, 6.609], [-10.051, 5.688, 6.609], [-2.133, 0.0, 7.91], [-8.152, 0.0, 7.91], [-2.38, 3.438, 7.911], [-8.399, 3.438, 7.911], [-5.48, 6.876, 8.936], [-11.499, 6.876, 8.936], [-5.053, 3.439, 8.935], [-11.072, 3.439, 8.935], [-4.514, 0.0, 10.14], [-10.533, 0.0, 10.14], [-0.959, 4.644, 10.14], [-6.978, 4.644, 10.14], [-3.556, 5.671, 10.14], [-9.574, 5.671, 10.14], [-3.556, 1.206, 10.14], [-9.574, 1.206, 10.14], [-1.505, 0.0, 10.14], [-7.524, 0.0, 10.14], [-3.009, 3.438, 10.14], [-9.028, 3.438, 10.14], [-6.019, 3.438, 10.14], [0.0, 3.438, 10.14], [-0.959, 2.233, 10.14], [-6.978, 2.233, 10.14], [-5.057, 3.434, 11.35], [-11.07, 3.427, 11.344], [-5.479, 6.882, 11.348], [-11.49, 6.882, 11.356], [-2.448, 3.396, 12.339], [-8.454, 3.42, 12.326], [-2.046, 6.899, 12.391], [-8.084, 6.897, 12.382], [-1.444, 3.453, 13.501], [-7.487, 3.442, 13.521], [-4.004, 1.196, 13.578], [-10.007, 1.195, 13.637], [-0.504, 2.236, 13.563], [-6.535, 2.235, 13.562], [-0.474, 4.644, 13.438], [-6.517, 4.635, 13.534], [-4.466, 3.429, 13.593], [-10.486, 3.434, 13.576], [-6.049, 6.874, 13.608], [-0.035, 6.869, 13.642], [-3.05, 6.861, 13.558], [-9.039, 6.87, 13.592], [-4.019, 5.667, 13.489], [-10.01, 5.676, 13.569], [-2.142, -0.064, 14.796], [-8.055, -0.026, 14.774], [-2.376, 3.552, 14.717], [-8.475, 3.481, 14.692], [-10.079, 8.862, 16.862], [-7.625, 8.891, 16.878], [-5.235, 8.887, 16.823], [-2.849, 8.884, 16.879], [-12.439, 8.848, 16.858], [-10.09, 6.306, 16.858], [-7.662, 6.348, 16.692], [-5.24, 6.383, 16.834], [-2.817, 6.361, 16.692], [-12.427, 6.329, 16.868], [-8.833, 11.004, 16.522], [-6.405, 11.074, 16.567], [-4.077, 11.074, 16.633], [-1.669, 10.999, 16.515], [-11.292, 11.033, 16.602], [-11.251, 9.901, 18.659], [-8.851, 9.896, 18.66], [-6.435, 9.92, 18.65], [-4.03, 9.914, 18.664], [-1.614, 9.897, 18.656], [-11.256, 7.604, 18.587], [-8.845, 7.593, 18.542], [-6.443, 7.62, 18.553], [-4.03, 7.618, 18.558], [-1.63, 7.594, 18.546], [-11.252, 5.314, 18.67], [-8.834, 5.3, 18.621], [-6.458, 5.344, 18.618], [-4.015, 5.348, 18.644], [-1.64, 5.3, 18.623], [-10.049, 8.758, 20.449], [-7.642, 8.758, 20.449], [-5.234, 8.758, 20.449], [-2.827, 8.758, 20.449], [-12.457, 8.758, 20.449], [-10.049, 6.466, 20.449], [-7.642, 6.466, 20.449], [-5.234, 6.466, 20.449], [-2.827, 6.466, 20.449], [-12.457, 6.466, 20.449], [-10.049, 11.05, 20.449], [-7.642, 11.05, 20.449], [-5.234, 11.05, 20.449], [-2.827, 11.05, 20.449], [-12.457, 11.05, 20.449], [-11.253, 9.904, 22.182], [-8.846, 9.904, 22.182], [-6.438, 9.904, 22.182], [-4.031, 9.904, 22.182], [-1.623, 9.904, 22.182], [-11.253, 7.612, 22.182], [-8.846, 7.612, 22.182], [-6.438, 7.612, 22.182], [-4.031, 7.612, 22.182], [-1.623, 7.612, 22.182], [-11.253, 5.32, 22.182], [-8.846, 5.32, 22.182], [-6.438, 5.32, 22.182], [-4.031, 5.32, 22.182], [-1.623, 5.32, 22.182]]}, "notes_on_the_results": {"warnings": ["The first layer's atoms have moved sideways against one another by 0.6 Å in rms, so that layer has turned or rearranged under the rest of the film, and the results are for that structure. In PET-MAD this placing takes 0.71 J/m² to part, against a median of 0.71 for all 16."]}, "run_times": ["search of a film's placings with PET-MAD (132 atoms): 205 s on 16 vCPUs (AMD EPYC).", "r²SCAN+rVV10 relaxation of a slab (132 atoms): 428 s on 60 vCPUs (Intel Xeon).", "r²SCAN+rVV10 relaxation of a slab, 4 runs (60 to 72 atoms): 49 to 803 s each on 16 vCPUs (AMD EPYC).", "r²SCAN+rVV10 levels of a slab (132 atoms): 99 s on 60 vCPUs (Intel Xeon)."]}